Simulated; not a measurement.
{"formula": "La3CuGeSe7", "space_group": "P6_3", "property": "point defect", "of": {"defect": "Mg on La's site"}, "method": {"name": "r²SCAN+rVV10 supercell at one k-point, searched from several starting structures in PBEsol, corrected for its size, and set against HSE06's band edges", "program": "VASP 6.6.1, with our DFT code for the band edges and the permittivity, and pydefect 0.10.1 for the correction", "known_error": "Twenty-four acceptors' levels were 0.26 eV from measured ones on average, and mostly too deep, and localised holes were up to 0.8 eV too deep; formation energies were 0.5 eV off for Schottky and Frenkel pairs, nearly all in halides, and a like calculation of neutral oxygen vacancies was 0.8 eV off."}, "notes": ["Charges from +1 to −1 were calculated, in a supercell of 48 atoms whose images lie 10.7 Å apart. There, at one mean-value k-point, away from Γ, VASP relaxed ten defect structures with PBEsol, and then, with r²SCAN+rVV10, the best at each charge that the defect held. A relaxation stops, often at its first step in the second functional, once it is predicted to gain under 4 meV more in the first or 8 meV in the second, and that gain is counted. One that runs out of steps may have up to 50 meV left. The size correction (after Kumagai and Oba) uses a static permittivity of 15.0 to 16.9 by axis.", "Only the nearest neighbours are listed, so longer bonds may be left out.", "The remaining notes are on the crystal's structure and ground state.", "r²SCAN+rVV10 puts Cu's and Ag's filled d levels too high, so such a compound's gap is typically 0.6 to 1.1 eV too narrow, and can close."], "caution": "Some of these results are doubtful; see the notes after them.", "structure": {"cell": {"a": 10.718, "c": 6.154}, "sites": [["La", "6c", 0.1306, 0.3562, 0], ["Cu", "2a", 0, 0, 0.0274], ["Ge", "2b", "1/3", "2/3", 0.4147], ["Se", "2b", "1/3", "2/3", 0.7924], ["Se", "6c", 0.0926, 0.2524, 0.5165], ["Se", "6c", 0.1006, 0.5797, 0.2644]], "relaxed_in": "r²SCAN+rVV10", "starting_structure": "a measured one from the Crystallography Open Database"}, "values": {"host_band_gap_eV": 2.15, "stable_charges": [0, -1], "further_charges_may_be_stable": true, "transition_levels": [{"charges": "0/-1", "above_valence_band_eV": 0.39, "below_conduction_band_eV": 1.76, "kind": "hole localised at the defect"}], "formation_energy_with_fermi_level_at_valence_band_top_eV": {"0": 1.44, "-1": 1.82}, "formation_energy_with_fermi_level_in_mid_gap_eV": 0.75, "growth_for_these_energies": {"favours_the_defect": "most", "chemical_potentials_from_elements_at_0_K_eV": {"Mg": -2.86, "La": -5.95}, "in_equilibrium_with": ["solid Cu₃GeSe₄ from OQMD", "solid LaSe₂ from the Materials Project", "solid MgSe from the Materials Project", "solid Mg₂GeSe₄ from the Materials Project"]}, "unpaired_electrons": {"0": 1, "-1": 0}}, "ground_state": {"method": "r²SCAN+rVV10", "program": "our DFT code", "energy_above_hull_meV_per_atom": 0, "magnetic_order": "none"}, "notes_on_the_results": {"notes": ["Aligned by the mean electrostatic potential, HSE06's valence-band top lies 0.34 eV below r²SCAN+rVV10's, and its conduction-band bottom 0.27 eV above r²SCAN+rVV10's, whose gap is 1.54 eV with the supercell's settings. Unless it is said below, a deep level stays put while those edges move, so its depth changes by that edge's shift.", "At the level (0/−1) the hole is localised on a single Cu (one with 3 Se neighbours). Its energy is taken from the orbital that it empties, in the distorted cell with that orbital filled, since r²SCAN would spread it out, and moves with the valence-band top from r²SCAN to HSE06. In our tests holes that spread this far over their neighbours came out 0.2 to 0.3 eV too deep in a cell of the usual size. It isn't known whether the defect can turn positive, since no starting structure put a second hole into the first one's distortion.", "At a charge of −1, it has 5 Se at 2.71 to 2.82 Å and 1 Cu at 3.15 Å, where La had 8 Se at 2.98 to 3.32 Å and 1 Cu at 3.35 Å (of which 3 Se are now 3.76 to 3.80 Å away), and lies 0.8 Å off the site. At a charge of 0 the defect has the localised hole. 42% of its orbital is on one Cu, with 31% in all on three Se nearby. The Cu's 3 bonds to Se, of 2.37 Å, shorten by 0.03 Å.", "The following capture's numbers are only for information, and aren't settled, since the carrier is loosely trapped, and in GaN such a one's emission came out 0.8 eV too low. At a charge of 0 the defect can capture an electron from the conduction-band bottom, which frees 1.76 eV. The atoms then move, by 2.8 amu^½ Å in mass-weighted distance, and give 0.28 eV to phonons, so the emission peaks at 1.48 eV. Of that relaxation, 0.09 eV is the correction for the cell's size, mostly for the ions' polarisation beyond it. The motion and its forces are only those within the cell. By the forces that set off that motion, the phonons' mean energy is 19 meV, and so the Huang–Rhys factor is 15. That makes the band 0.17 eV wide at half its height in the cold, and 0.29 eV at 300 K. The two states' parabolas cross 2.0 eV up, which is the classical barrier to capture without light. Any error in HSE06's gap passes into these energies.", "Much of the conduction-band bottom lies on La, whose 4f levels r²SCAN+rVV10 misplaces, so the defect's levels are less sure than usual.", "These further numbers aren't settled. A state at a charge of +1 isn't counted, since this method can't put a further, loosely held hole on the same footing as the trapped first one. If it is counted, then by r²SCAN+rVV10's own states, at +1, 0 and −1, without the trapped one, (+1/−1) lies 0.10 eV above the valence-band top.", "With the Fermi level less than 0.32 eV below the conduction-band bottom its energy is below zero, so it would form until it had pushed the Fermi level back."]}, "run_times": {"this_property": ["Our DFT code, r²SCAN single point (24 atoms, 36 k-points): 44 s on 4 vCPUs (AMD EPYC).", "Our DFT code, r²SCAN single point (24 atoms, 96 k-points): 24 s on 16 vCPUs (AMD EPYC).", "Our DFT code, r²SCAN single point with band energies, 2 runs (24 atoms, 36 k-points): 26 s (bands at 18 k-points) and 40 s (bands at 38 k-points) on 16 vCPUs (AMD EPYC).", "Our DFT code, HSE06 single point with band energies (24 atoms, 36 k-points, bands at 4 k-points): 9.7 min on 32 vCPUs (AMD EPYC).", "Our DFT code, r²SCAN single point with band energies (24 atoms, 45 k-points, bands at 4 k-points): 46 s on 4 vCPUs (AMD EPYC).", "Our DFT code, r²SCAN DFPT Γ-point phonons, permittivity and Born charges with their ground state (24 atoms, 45 k-points, further k-points of its own for the field's response): 3.2 min on 16 vCPUs (AMD EPYC).", "pydefect, finite-size charge corrections, 18 runs: 2 to 3 s each on 4 vCPUs, summing to 40 s.", "Its runs, timed or not, include those on the perfect crystal, and any on an element, but not those behind its hull of competing phases."]}}